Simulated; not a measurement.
{"formula": "CaZnGa4", "space_group": "Cmcm", "property": "Bader charges", "method": {"name": "r²SCAN, with Bader's analysis of the density", "program": "our DFT code", "known_error": "In our tests on over 100 crystals, our DFT code's and VASP's mean charges of an element differed by 0.01 e in the median, and by about 0.3 e at most, in perchlorates, where our DFT code's match a calculation with all the electrons."}, "notes": ["Sites are numbered by element in the order of the structure's list, and are given only where an element's atoms differ by 0.05 e or more.", "A Bader charge is not an oxidation state: in a salt it's usually smaller, and in an alloy it also counts how the atoms share the space.", "Our own script averages the atoms' charges, and gives any maximum of the density on a bond between two like atoms of a non-metal or metalloid to those atoms.", "Electrons between the atoms, as in an electride, count as an atom's unless the density has a maximum there."], "structure": {"cell": {"a": 4.154, "b": 16.178, "c": 6.734}, "sites": [["Ca", "4c", 0, 0.3841, 0.25], ["Zn", "4c", 0, 0.7335, 0.25], ["Ga", "4a", 0, 0, 0], ["Ga", "4c", 0, 0.5703, 0.25], ["Ga", "8f", 0, 0.1719, 0.0567]], "relaxed_in": "r²SCAN", "starting_structure": "a calculated one from the Alexandria database"}, "values": {"mean_charges_e": {"Ca": 1.35, "Zn": -0.19, "Ga": -0.29}, "charges_of_unlike_sites_e": {"Ga1": -0.29, "Ga2": -0.26, "Ga3": -0.31}, "mean_basin_volumes_Å3": {"Ca": 13.9, "Zn": 16.7, "Ga": 20.6}}, "ground_state": {"method": "r²SCAN", "program": "our DFT code", "energy_above_hull_meV_per_atom": 106, "magnetic_order": "none"}, "run_times": {"this_property": ["Our DFT code, r²SCAN single point with Bader charges (12 atoms, 384 k-points): 43 s on 4 vCPUs (AMD EPYC)."]}}